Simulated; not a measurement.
{"formula": "Ba5B4O10F2", "space_group": "C2/c", "property": "electric field gradients and quadrupole couplings", "method": {"name": "r²SCAN", "program": "dft", "known_error": "In our tests on 74 crystals, 83 quadrupole couplings of various elements lay typically 10% from the measured ones, and within 25% four times in five, though small ones can be far off."}, "notes": ["The gradients are for atoms at rest. Vzz is the tensor's principal value of largest size. A coupling is the size of eQVzz/h, for the isotope's tabulated quadrupole moment Q (Stone, IAEA, INDC(NDS)-0833, 2021). A site's number counts its element's sites in the structure's order.", "The remaining notes are on the crystal's structure and ground state.", "The gap in r²SCAN is typically 20 to 30% too narrow, by our tests."], "caution": "Some of these results are doubtful; see the notes after them.", "values": {"sites": {"Ba1": {"Vzz_1e21_V_per_m2": -6.05, "asymmetry": 0.64, "isotope": "137Ba", "quadrupole_coupling_size_MHz": 34.5, "highest_NQR_line_MHz": 18.4}, "Ba2": {"Vzz_1e21_V_per_m2": -6.98, "asymmetry": 0.68, "isotope": "137Ba", "quadrupole_coupling_size_MHz": 39.9, "highest_NQR_line_MHz": 21.4}, "Ba3": {"Vzz_1e21_V_per_m2": 8.27, "asymmetry": 0.25, "isotope": "137Ba", "quadrupole_coupling_size_MHz": 47.2, "highest_NQR_line_MHz": 23.8}, "B1": {"Vzz_1e21_V_per_m2": 2.65, "asymmetry": 0.5, "Vzz_axis": "at 90° to its shortest bond (to O)", "isotope": "11B", "quadrupole_coupling_size_MHz": 2.6, "highest_NQR_line_MHz": 1.35}, "B2": {"Vzz_1e21_V_per_m2": 2.52, "asymmetry": 0.65, "Vzz_axis": "at 89° to its shortest bond (to O)", "isotope": "11B", "quadrupole_coupling_size_MHz": 2.47, "highest_NQR_line_MHz": 1.32}, "O1": {"Vzz_1e21_V_per_m2": -6.59, "asymmetry": 0.23, "isotope": "17O", "quadrupole_coupling_size_MHz": 4.08, "highest_NQR_line_MHz": 1.21}, "O2": {"Vzz_1e21_V_per_m2": -6.42, "asymmetry": 0.27, "isotope": "17O", "quadrupole_coupling_size_MHz": 3.97, "highest_NQR_line_MHz": 1.18}, "O3": {"Vzz_1e21_V_per_m2": 8.38, "asymmetry": 0.5, "isotope": "17O", "quadrupole_coupling_size_MHz": 5.19, "highest_NQR_line_MHz": 1.49}, "O4": {"Vzz_1e21_V_per_m2": -5.87, "asymmetry": 0.5, "isotope": "17O", "quadrupole_coupling_size_MHz": 3.63, "highest_NQR_line_MHz": 1.04}, "O5": {"Vzz_1e21_V_per_m2": -5.85, "asymmetry": 0.44, "isotope": "17O", "quadrupole_coupling_size_MHz": 3.62, "highest_NQR_line_MHz": 1.05}, "F": {"Vzz_1e21_V_per_m2": 0.48, "asymmetry": 0.97}}}, "structure": {"cell": {"a": 20.719, "b": 7.129, "c": 8.594, "beta": 95.05}, "sites": [["Ba", "4e", 0, 0.0537, 0.25], ["Ba", "8f", 0.0851, 0.3838, 0.607], ["Ba", "8f", 0.1998, 0.1127, 0.3065], ["B", "8f", 0.0943, 0.1828, 0.994], ["B", "8f", 0.1882, 0.3685, 0.9155], ["O", "8f", 0.0417, 0.2681, 0.9186], ["O", "8f", 0.0958, -0.0008, 0.54], ["O", "8f", 0.1503, 0.2983, 0.0346], ["O", "8f", 0.187, 0.2637, 0.7833], ["O", "8f", 0.2204, 0.469, 0.4414], ["F", "8f", 0.0805, 0.3235, 0.3033]], "relaxed_in": "r²SCAN", "starting_structure": "a measured one from the Crystallography Open Database"}, "ground_state": {"method": "r²SCAN", "program": "dft", "energy_above_hull_meV_per_atom": 0, "magnetic_order": "none"}, "notes_on_the_results": {"notes": ["By Löwdin's projections, B1's p orbital along the axis of Vzz holds 0.55 electrons, and the two across it 0.65 each on average; B2's p orbital along the axis of Vzz holds 0.56 electrons, and the two across it 0.64 each on average. These counts move charge from anions to cations, so they compare only between sites with like neighbours, and to about 0.03 electron. In our tests an imbalance of under 0.2 electron followed the gradient poorly.", "Where the asymmetry is near 1, Vzz's sign and axis say little."]}, "run_times": {"this_property": ["r²SCAN single point with electric field gradients (42 atoms, 72 k-points): 19 s on 16 vCPUs (AMD EPYC).", "r²SCAN single point (42 atoms, 72 k-points): 29 s on 16 vCPUs (AMD EPYC).", "Together these used 13 vCPU-minutes."]}}